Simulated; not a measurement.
{"formula": "Ti3P", "space_group": "P4_2/n", "property": "relaxed structure and formation energy", "method": {"name": "r²SCAN", "program": "dft", "known_error": "On compounds other than oxides and halides in our tests, it missed measured formation enthalpies by 0.06 eV per atom and volumes by 1.6% on average. Its competing phases and elements may have used any of our builds. Put on one zero, their energies agreed within 0.13 meV per atom in nine of ten, but about one magnetic run in fifty ended in another state."}, "notes": ["A learned potential took the relaxation's first steps, and DFT finished it. No distortion of lower symmetry was looked for, except any that an order of spins or orbitals brings, so the crystal may be unstable against one.", "The hull is built from a list of measured and predicted phases of these elements, in the same method. Most of those were relaxed by a learned potential and then loosely by DFT, which in a few left the potential's cell as it was.", "In our tests the cohesive energies of 22 transition metals missed by 0.4 eV per atom on average, and a compound carries its elements' errors in proportion.", "The states at the Fermi level are averaged over about 0.1 eV.", "A label such as Ti1 counts that element's sites, in the structure's order.", "The formation energy is relative to ω-Ti (lower in r²SCAN than its usual form) and black P (measured enthalpies usually start from red P or else from white P, which lies higher).", "Our list of phases has no other structure of this formula, so none was compared."], "caution": "Some of these results are doubtful; see the notes after them.", "structure": {"origin_choice": 2, "cell": {"a": 9.935, "c": 4.981}, "sites": [["Ti", "8g", 0.0338, 0.5695, 0.2393], ["Ti", "8g", 0.1103, 0.2211, 0.0317], ["Ti", "8g", 0.1425, 0.6665, 0.7141], ["P", "8g", 0.0437, 0.2082, 0.5367]], "relaxed_in": "r²SCAN", "before_relaxation": {"source": "a calculated one from the Materials Project", "space_group": "P4_2/n", "origin_choice": 2, "cell": {"a": 9.939, "c": 4.975}, "sites": [["Ti", "8g", 0.0337, 0.5688, 0.24], ["Ti", "8g", 0.1104, 0.2216, 0.0315], ["Ti", "8g", 0.1431, 0.6669, 0.715], ["P", "8g", 0.0434, 0.2086, 0.5364]]}}, "values": {"formation_energy_eV_per_atom": -0.927, "energy_above_hull_meV_per_atom": 0, "cohesive_energy_eV_per_atom": 5.29, "band_gap_eV": 0.0, "states_at_fermi_level_per_eV_per_atom": 0.61, "unenhanced_sommerfeld_coefficient_mJ_per_K2_per_mol_of_atoms": 1.44, "density_g_per_cm3": 4.72, "volume_Å3_per_atom": 15.36, "magnetic_order": "antiferromagnetic", "kind_of_order_is_decided_in_this_method": true, "net_moment_μB_per_formula_unit": 0.0, "dimensions_of_bonding": 3, "is_polar": false, "nearest_neighbours_Å": {"Ti–P": 2.48}, "neighbours": {"Ti1": "3 P (1 at 2.48, 1 at 2.59 and 1 at 2.62 Å) and 10 Ti at 2.77 to 3.15 Å", "Ti2": "4 P at 2.54 to 2.60 Å and 10 Ti at 2.82 to 3.45 Å", "Ti3": "2 P at 2.52 and 2.56 Å and 12 Ti at 2.71 to 3.15 Å", "P": "9 Ti at 2.48 to 2.62 Å"}, "lowest_mixture_of_other_formulas": [{"formula": "Ti2P", "space_group": "Pnma", "share_of_atoms": 0.75, "formation_energy_eV_per_atom": -1.165, "structure_is_from": "OQMD"}, {"formula": "Ti", "share_of_atoms": 0.25}], "energy_above_that_mixture_meV_per_atom": -53}, "measured": ["Measured: density 4.624 g/cm³ (X-ray).", "Measured: density 4.64 g/cm³ (X-ray)."], "notes_on_the_results": {"notes": ["Through its 3 P, Ti1 shares edges with 3 Ti, and corners with 18 Ti (Ti–P–Ti 65 to 137°). Through its 4 P, Ti2 shares edges with 7 Ti, and corners with 18 Ti (Ti–P–Ti 67 to 150°). Through its 2 P, Ti3 shares corners with 16 Ti (Ti–P–Ti 65 to 146°).", "The relaxed crystal is itself among the listed phases, one from the Materials Project, and the Materials Project or the COD lists a sample in its space group.", "Only some starts reach its moments, and DFT often gives such a metal moments that the real one lacks, so this one's may not be real."]}, "run_times": {"relaxation_and_ground_state": ["The learned potential PET-MAD, first guess at the structure, which DFT may not use (32 atoms): 12 s on 4 vCPUs (AMD EPYC).", "r²SCAN single point (32 atoms, 24 k-points, spin-polarised): 54 s on 4 vCPUs (AMD EPYC).", "r²SCAN single point, 16 runs: from 8 s (32 atoms, 64 k-points, light settings) to 95 s (32 atoms, 180 k-points, spin-polarised) on 16 vCPUs (AMD EPYC), summing to 7.9 min.", "r²SCAN relaxation, 2 runs (32 atoms): 24 s (80 k-points, 5 steps) and 2.4 min (180 k-points, spin-polarised, 4 steps) on 16 vCPUs (AMD EPYC).", "r²SCAN single point, 3 runs (32 atoms, 72 k-points, spin-polarised, light settings): 2.3 to 5.0 min each on 16 vCPUs (AMD EPYC), summing to 11 min.", "r²SCAN single point with band energies (32 atoms, 180 k-points, bands at 166 k-points, spin-polarised): 3.5 min on 16 vCPUs (AMD EPYC).", "Together these used 6.7 vCPU-hours."]}}